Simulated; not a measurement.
{"formula": "Ta2RuPd", "space_group": "P4/mmm", "property": "orbital make-up of the electronic states", "method": {"name": "r²SCAN, with Löwdin's projections of the states", "program": "our DFT code", "known_error": "In our tests on 61 crystals, our DFT code and VASP agreed within 0.05 eV on a centre and 1 point on a share nine times in ten, but another choice of orbitals often changes a share by 10 to 60% of itself, and typically moves a centre by 0.1 eV, or by 0.3 for an early metal's d and 0.7 for a metal's p."}, "notes": ["Our DFT code projects the states on free atoms' orbitals, made orthogonal by Löwdin's method, and our own script averages over energy, so counts and shares are approximate.", "A shell's centre is the mean energy of the middle 80% of its filled states, over all its element's atoms, and its marks are the means around their 10% and 90% points. Its count includes its share of the bonds, so a formally empty shell has one too.", "Energies are from the Fermi level, and states are counted down to −12 eV, or −17 for Ta 5d. A shell may have gaps between its marks, so its centre is a mean and needn't be a level. Weight in a distant band can pull a mark far out, and the centre too.", "Densities of states are of both spins, and are converged to about 5%, except beside narrow peaks and in dips. Those at the Fermi level are averaged over about 0.1 eV, so beside a steep edge they take in its tail.", "The rest of the states lies in shells that aren't named, such as most elements' outer s, or in no orbital, as between the atoms. Most metals' empty p shells aren't projected on, so their neighbours' counts and shares take in part of that weight.", "These states are calculated without spin–orbit coupling, which would split Ta 5d."], "structure": {"cell": {"a": 2.903, "c": 7.597}, "sites": [["Ta", "2g", 0, 0, 0.2342], ["Ru", "1c", 0.5, 0.5, 0], ["Pd", "1d", 0.5, 0.5, 0.5]], "relaxed_in": "r²SCAN", "starting_structure": "a calculated one from the Alexandria database"}, "values": {"filled_shells": {"Ta 5d": {"electrons_per_atom": 3.9, "centre_eV": -2.71, "lower_mark_eV": -5.2, "upper_mark_eV": -0.5}, "Ru 4d": {"electrons_per_atom": 7.2, "centre_eV": -3.04, "lower_mark_eV": -5.0, "upper_mark_eV": -1.0}, "Pd 4d": {"electrons_per_atom": 9.2, "centre_eV": -3.92, "lower_mark_eV": -5.4, "upper_mark_eV": -2.2}}, "states_at_the_fermi_level_per_eV_per_atom": 0.7, "mean_states_per_eV_per_atom_in_ranges_from_the_fermi_level": {"−1.5 to 0 eV": 0.79, "−0.3 to 0 eV": 0.68, "0 to 0.3 eV": 0.85, "0 to 1.5 eV": 0.74}, "shares_at_the_fermi_level_percent": {"Ta 5d": 63, "Ru 4d": 18, "Pd 4d": 9, "the rest": 10}, "states_at_the_fermi_level_per_eV_per_atom_of_its_element": {"Ta 5d": 0.88, "Ru 4d": 0.51, "Pd 4d": 0.25}}, "ground_state": {"method": "r²SCAN", "program": "our DFT code", "energy_above_hull_meV_per_atom": 130, "magnetic_order": "none"}, "notes_on_the_results": {"notes": ["Within 1.5 eV of the Fermi level the density of states, per eV and atom and averaged over about 0.1 eV, is highest (0.99) at −0.75 eV. Within 1.5 eV of the Fermi level it is lowest (0.55) at +0.90 eV."]}, "run_times": {"this_property": ["Our DFT code, r²SCAN single point with density of states (4 atoms, 720 k-points, 4,761-point k-mesh for the density of states): 39 s on 4 vCPUs (Intel Xeon)."]}}